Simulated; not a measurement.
{"formula": "ScRh2Sb", "space_group": "I4/mmm", "property": "electric field gradients and quadrupole couplings", "method": {"name": "r²SCAN", "program": "dft", "known_error": "In our tests on 74 crystals, 83 quadrupole couplings of various elements lay typically 10% from the measured ones, and within 25% four times in five, though small ones can be far off."}, "notes": ["The gradients are for atoms at rest. Vzz is the tensor's principal value of largest size. A coupling is the size of eQVzz/h, for the isotope's tabulated quadrupole moment Q (Stone, IAEA, INDC(NDS)-0833, 2021).", "Spin–orbit coupling is left out, which can move the gradients at and beside Sb. In our tests it moved some heavy elements' by next to nothing, and Bi's in Bi₂Se₃ by over half."], "caution": "Some of these results are doubtful; see the notes after them.", "values": {"sites": {"Sc": {"Vzz_1e21_V_per_m2": -1.58, "asymmetry": 0.0, "isotope": "45Sc", "quadrupole_coupling_size_MHz": 8.4, "highest_NQR_line_MHz": 1.8}, "Rh": {"Vzz_1e21_V_per_m2": -3.12, "asymmetry": 0.0}, "Sb": {"Vzz_1e21_V_per_m2": 3.0, "asymmetry": 0.0, "Vzz_axis": "along c", "isotope": "121Sb", "quadrupole_coupling_size_MHz": 39.4, "highest_NQR_line_MHz": 11.8}}}, "structure": {"cell": {"a": 4.212, "c": 7.41}, "sites": [["Sc", "2a", 0, 0, 0], ["Rh", "4d", 0, 0.5, 0.25], ["Sb", "2b", 0, 0, 0.5]], "relaxed_in": "r²SCAN", "starting_structure": "a calculated one from the Open Quantum Materials Database"}, "ground_state": {"method": "r²SCAN", "program": "dft", "energy_above_hull_meV_per_atom": 25, "magnetic_order": "none"}, "notes_on_the_results": {"notes": ["By Löwdin's projections, Sb's p orbital along the axis of Vzz holds 1.18 electrons, and the two across it 1.18 each on average. These counts move charge from anions to cations, so they compare only between sites with like neighbours, and to about 0.03 electron. In our tests an imbalance of under 0.2 electron followed the gradient poorly.", "At Sc and Rh, a coarser mesh of k-points may change the gradient by up to a quarter, or by 0.04 × 10²¹ V/m² where it is small."]}, "run_times": {"this_property": ["r²SCAN single point with electric field gradients (4 atoms, 16,000 k-points): 14 s on 16 vCPUs (AMD EPYC).", "r²SCAN single point with electric field gradients (4 atoms, 19×19×19 k-mesh): 27 s on 4 vCPUs (AMD EPYC).", "r²SCAN single point (4 atoms, 3,456 k-points): 18 s on 4 vCPUs (AMD EPYC).", "Together these used 6.7 vCPU-minutes."]}}